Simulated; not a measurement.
{"formula": "CaTaO2N", "space_group": "Pmc2_1", "property": "cell", "units": {"volume": "Å³ per atom", "a": "Å", "b": "Å", "c": "Å"}, "notes": ["A calculated cell leaves out zero-point and thermal expansion, unless its method names them.", "The starting structure is a calculated one from the Materials Project, with 20 atoms in the primitive cell.", "The real crystal has O and N mixed. This is an ordered model of it.", "A method without structure_from relaxed the crystal itself. Its time sums all of its runs on this crystal, with any search of magnetic orders. A method with structure_from starts from that ground state, whose runs its time leaves out, and so does one with relaxed_again_from, which then relaxes the crystal by its own method. Runs on elements and free atoms, which many crystals share, are mostly left out too. Machines differ, so like runs' times can differ severalfold. K-points are counted before symmetry."], "calculated": {"the local density approximation": [{"method": "LDA", "program": "our DFT code", "values": {"volume": 11.78, "a": 7.691, "b": 5.474, "c": 5.597}, "vCPU_hours": 0.11, "longest_run": "Our DFT code, LDA single point with band energies (20 atoms, 36 k-points, bands at 71 k-points): 23 s on 4 vCPUs (AMD EPYC)"}], "GGAs": [{"method": "AM05", "program": "VASP 6.6.1", "values": {"volume": 12.16, "a": 7.765, "b": 5.54, "c": 5.655}}, {"method": "BLYP", "program": "our DFT code", "values": {"volume": 12.92, "a": 7.905, "b": 5.647, "c": 5.789}, "vCPU_hours": 0.14, "longest_run": "Our DFT code, BLYP single point (20 atoms, 150 k-points): 20 s on 4 vCPUs (AMD EPYC)"}, {"method": "PBE", "program": "VASP 6.6.1", "values": {"volume": 12.54, "a": 7.842, "b": 5.596, "c": 5.714}}, {"method": "PBE", "program": "our DFT code", "values": {"volume": 12.54, "a": 7.84, "b": 5.599, "c": 5.716}, "vCPU_hours": 0.11, "longest_run": "Our DFT code, PBE single point with band energies (20 atoms, 36 k-points, bands at 73 k-points): 25 s on 4 vCPUs (AMD EPYC)"}, {"method": "PBEsol", "program": "our DFT code", "values": {"volume": 12.12, "a": 7.76, "b": 5.534, "c": 5.646}, "vCPU_hours": 0.12, "longest_run": "Our DFT code, PBEsol single point with band energies (20 atoms, 36 k-points, bands at 71 k-points): 23 s on 4 vCPUs (AMD EPYC)"}, {"method": "PBEsol", "program": "VASP 6.6.1", "values": {"volume": 12.12, "a": 7.761, "b": 5.532, "c": 5.648}}, {"method": "revPBE", "program": "our DFT code", "values": {"volume": 12.81, "a": 7.88, "b": 5.643, "c": 5.764}, "vCPU_hours": 0.22, "longest_run": "Our DFT code, revPBE single point with band energies (20 atoms, 36 k-points, bands at 73 k-points): 29 s on 16 vCPUs (AMD EPYC)"}, {"method": "RPBE", "program": "our DFT code", "values": {"volume": 12.92, "a": 7.893, "b": 5.658, "c": 5.784}, "vCPU_hours": 0.22, "longest_run": "Our DFT code, RPBE single point with band energies (20 atoms, 36 k-points, bands at 72 k-points): 30 s on 16 vCPUs (Intel Xeon)"}], "GGAs with dispersion forces": [{"method": "BEEF-vdW", "program": "VASP 6.6.1", "values": {"volume": 12.67, "a": 7.859, "b": 5.618, "c": 5.738}}, {"method": "optB86b-vdW", "program": "VASP 6.6.1", "values": {"volume": 12.28, "a": 7.795, "b": 5.553, "c": 5.672}}, {"method": "optB88-vdW", "program": "VASP 6.6.1", "values": {"volume": 12.38, "a": 7.82, "b": 5.566, "c": 5.688}}, {"method": "PBE+D3", "program": "our DFT code", "values": {"volume": 12.26, "a": 7.794, "b": 5.552, "c": 5.667}, "vCPU_hours": 0.12, "longest_run": "Our DFT code, PBE+D3 single point with band energies (20 atoms, 36 k-points, bands at 71 k-points): 24 s on 4 vCPUs (AMD EPYC)"}, {"method": "rev-vdW-DF2", "program": "VASP 6.6.1", "values": {"volume": 12.3, "a": 7.8, "b": 5.555, "c": 5.676}}, {"method": "revPBE+D3", "program": "our DFT code", "values": {"volume": 12.25, "a": 7.792, "b": 5.551, "c": 5.662}, "vCPU_hours": 0.12, "longest_run": "Our DFT code, revPBE+D3 single point with band energies (20 atoms, 36 k-points, bands at 71 k-points): 23 s on 4 vCPUs (AMD EPYC)"}, {"method": "rVV10", "program": "VASP 6.6.1", "values": {"volume": 12.62, "a": 7.872, "b": 5.6, "c": 5.726}}, {"method": "vdW-DF-cx", "program": "VASP 6.6.1", "values": {"volume": 12.19, "a": 7.776, "b": 5.541, "c": 5.657}}, {"method": "vdW-DF2", "program": "VASP 6.6.1", "values": {"volume": 13.07, "a": 7.952, "b": 5.661, "c": 5.806}}, {"method": "vdW-DF3-opt2", "program": "VASP 6.6.1", "values": {"volume": 12.24, "a": 7.791, "b": 5.546, "c": 5.666}}], "meta-GGAs": [{"method": "MS2", "program": "VASP 6.6.1", "values": {"volume": 12.22, "a": 7.777, "b": 5.553, "c": 5.66}}, {"method": "revTPSS", "program": "VASP 6.6.1", "values": {"volume": 12.33, "a": 7.801, "b": 5.569, "c": 5.676}}, {"method": "r²SCAN", "program": "our DFT code", "values": {"volume": 12.27, "a": 7.788, "b": 5.559, "c": 5.667}, "vCPU_hours": 0.24, "longest_run": "Our DFT code, r²SCAN single point (20 atoms, 36 k-points, spin-polarised): 37 s on 4 vCPUs (AMD EPYC)"}, {"method": "r²SCAN", "program": "VASP 6.6.1", "values": {"volume": 12.26, "a": 7.79, "b": 5.556, "c": 5.665}}, {"method": "r²SCAN", "program": "ABINIT 10.8.3", "values": {"volume": 12.27, "a": 7.787, "b": 5.56, "c": 5.669}}, {"method": "r²SCAN+D3", "program": "our DFT code", "values": {"volume": 12.14, "a": 7.767, "b": 5.539, "c": 5.646}, "vCPU_hours": 0.22, "longest_run": "Our DFT code, r²SCAN+D3 single point with band energies (20 atoms, 36 k-points, bands at 71 k-points): 26 s on 16 vCPUs (AMD EPYC)"}, {"method": "r²SCAN+D4", "program": "our DFT code", "values": {"volume": 12.19, "a": 7.775, "b": 5.546, "c": 5.655}, "vCPU_hours": 0.21, "longest_run": "Our DFT code, r²SCAN+D4 single point (20 atoms, 150 k-points): 23 s on 4 vCPUs (AMD EPYC)"}, {"method": "r²SCAN+rVV10", "program": "our DFT code", "values": {"volume": 12.16, "a": 7.771, "b": 5.542, "c": 5.648}, "vCPU_hours": 0.3, "longest_run": "Our DFT code, r²SCAN+rVV10 single point with band energies (20 atoms, 36 k-points, bands at 71 k-points): 20 s on 16 vCPUs (AMD EPYC)"}, {"method": "SCAN", "program": "VASP 6.6.1", "values": {"volume": 12.19, "a": 7.759, "b": 5.547, "c": 5.663}}], "hybrid functionals": [{"method": "B3LYP", "program": "our DFT code", "values": {"volume": 12.59, "a": 7.843, "b": 5.604, "c": 5.73}, "vCPU_hours": 0.66, "longest_run": "Our DFT code, B3LYP relaxation (20 atoms, 24 k-points, 9 steps): 74 s on 16 vCPUs (AMD EPYC)"}, {"method": "HSE06", "program": "our DFT code", "values": {"volume": 12.26, "a": 7.783, "b": 5.561, "c": 5.666}, "vCPU_hours": 0.69, "H100_GPU_hours": 0.0017, "longest_run": "Our DFT code, r²SCAN single point with band energies (20 atoms, 36 k-points, bands at 71 k-points): 2.8 min on 4 vCPUs (AMD EPYC 7R43)"}, {"method": "HSE06", "program": "VASP 6.6.1", "values": {"volume": 12.23, "a": 7.773, "b": 5.557, "c": 5.664}}, {"method": "HSE06+D3", "program": "our DFT code", "values": {"volume": 11.92, "a": 7.723, "b": 5.504, "c": 5.609}, "vCPU_hours": 0.74, "longest_run": "Our DFT code, HSE06+D3 relaxation (20 atoms, 24 k-points, 6 steps): 58 s on 16 vCPUs (AMD EPYC)"}, {"method": "HSEsol", "program": "our DFT code", "values": {"volume": 11.99, "a": 7.73, "b": 5.517, "c": 5.621}, "vCPU_hours": 1.8, "longest_run": "Our DFT code, HSEsol relaxation (20 atoms, 24 k-points, 8 steps): 5.2 min on 16 vCPUs (AMD EPYC)"}, {"method": "PBE0", "program": "our DFT code", "values": {"volume": 12.26, "a": 7.783, "b": 5.562, "c": 5.667}, "vCPU_hours": 0.76, "longest_run": "Our DFT code, PBE0 relaxation (20 atoms, 24 k-points, 6 steps): 67 s on 16 vCPUs (AMD EPYC)"}, {"method": "r²SCAN0", "program": "our DFT code", "values": {"volume": 12.13, "a": 7.756, "b": 5.543, "c": 5.643}, "vCPU_hours": 0.78, "longest_run": "Our DFT code, r²SCAN0 relaxation (20 atoms, 24 k-points, 8 steps): 82 s on 16 vCPUs (AMD EPYC)"}, {"method": "r²SCANh", "program": "our DFT code", "values": {"volume": 12.21, "a": 7.775, "b": 5.552, "c": 5.657}, "vCPU_hours": 0.74, "longest_run": "Our DFT code, r²SCANh relaxation (20 atoms, 24 k-points, 6 steps): 79 s on 16 vCPUs (AMD EPYC)"}]}, "without_a_value": [{"methods": ["LAK in VASP"], "why": "It gave no result. The electrons did not reach self-consistency."}, {"methods": ["r²SCAN-L in VASP"], "why": "Our set-up doesn't run it."}, {"methods": ["OFR2 in VASP"], "why": "Our set-up doesn't run it."}]}